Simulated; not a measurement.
{"formula": "CuUCl5", "space_group": "C2/c", "property": "magnetic ordering temperature, exchange couplings and magnons", "method": {"name": "r²SCAN+U (U = 1 eV on uranium) fit to collinear orders' energies, with a classical Monte Carlo", "program": "The DFT code and UppASD 6.0.2", "known_error": "Our tests had too few crystals with such spins to give its error."}, "notes": ["These values belong to the calculated collinear order, which may well not be the real one, and another order would have others.", "The couplings are from the energies of collinear orders, with the relaxed crystal held. 14 runs were made, in cells of up to 28 atoms. The k-meshes have 24 to 48 points.", "The Curie–Weiss temperature is much rougher than an ordering temperature, and can have the wrong sign where couplings compete.", "With the same couplings, quantum spins S would have mean-field and Curie–Weiss temperatures (S + 1)/S times as large as these classical ones.", "With a U the couplings and magnons may still be too strong. Classical spins order too low, which can hide that in the temperature.", "The remaining notes are on the crystal's structure and ground state.", "r²SCAN binds monovalent Cu in halides too weakly against divalent Cu and the metal, by 0.3 to 0.5 eV for each Cu atom in our tests against measurement. So it makes the real CuCl, CuBr and CuI unstable, and halides with less Cu too stable.", "The ground state's moments on uranium are the spins alone, without the orbital moments that spin–orbit coupling brings. The real moments on uranium, and their order, may be quite different, or they may vanish.", "In our tests on UO₂, CeO₂ and CeF₃, the gap in r²SCAN+U was about 1 to 3 eV too narrow (against the measured gaps in Chen and Kaltsoyannis, J. Phys. Chem. C 126, 11426, 2022; Lukens et al., Chemical Science, 2023; and Itoh et al., Journal of Luminescence, 2009).", "r²SCAN+U can choose the wrong magnetic order, or give one to a crystal that really has none."], "caution": "The crystal's structure or ground state is in some doubt; see the notes after the results.", "values": {"curie_temperature_K": null}, "structure": {"cell": {"a": 10.319, "b": 9.311, "c": 9.973, "beta": 117.97}, "sites": [["Cu", "4e", 0, 0.144, 0.25], ["U", "4c", 0.25, 0.25, 0], ["Cl", "4e", 0, 0.6643, 0.25], ["Cl", "8f", 0.1228, 0.2982, 0.1683], ["Cl", "8f", 0.1592, 0.0162, 0.4569]], "relaxed_in": "r²SCAN+U (U = 1 eV on uranium)", "starting_structure": "a calculated one from the Alexandria database"}, "ground_state": {"method": "r²SCAN+U", "program": "dft", "energy_above_hull_meV_per_atom": 30, "magnetic_order": "ferromagnetic", "kind_of_order_is_decided_in_this_method": false}, "notes_on_the_results": {"notes": ["Because of the f moments of U, none of the figures below is given as a value.", "They are fitted to E = −Σ J e·e over pairs of unit vectors, so a positive J favours parallel spins. There are 6 couplings, out to 9.3 Å, which take in those of longer bonds. Of the couplings, 2 are too small to tell from none, and taken as none. The fit misses the energies by 0.01 meV per spin, where those energies span 1.0 meV per spin. The spins are U 2.0 μB, by the orders' net moments. Spin–orbit coupling is left out, and the functional describes the f moments of U badly, so what follows may be far from the truth.", "The chief couplings in meV, each with the first atom's number of such neighbours: U–U +0.36 (2 at 5.23 Å), +0.08 (4 at 6.82 Å), +0.11 (2 at 6.95 Å), −0.01 (2 at 8.70 Å).", "All of one atom's couplings add up to: U +1.25 meV.", "In the model this order is stable against every small turn, so no spiral, canting or other order lies lower.", "In a classical Monte Carlo (UppASD) it orders at 3.2 K, against 4.8 K in mean field. The Curie–Weiss temperature is +4.8 K for these classical spins.", "Magnons, by UppASD's linear spin-wave theory without anisotropy: their band is 2.1 meV wide, and the stiffness D of ħω = Dq² is 6.6 meV Å², the geometric mean of three principal values that run from 4.2 to 12. That is an exchange stiffness A of 0.02 pJ/m.", "The remaining notes are on the crystal's structure and ground state.", "The magnetic order is undecided, since the lowest states are too close to rank with confidence."]}, "run_times": {"this_property": ["r²SCAN+U single point, 14 runs (spin-polarised): from 2.0 min (14 atoms, 48 k-points) to 8.7 min (28 atoms, 32 k-points) on 16 vCPUs (Intel Xeon), summing to 64 min.", "UppASD, classical Heisenberg Monte Carlo temperature scan with the model's ground state and spin waves (2 spins and 10 couplings per cell, supercells of some thousands of spins): 20 s on 16 vCPUs (AMD EPYC).", "Together these used 17 vCPU-hours."]}}